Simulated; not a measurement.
{"formula": "Hg2BrCl", "space_group": "I4mm", "property": "Bader charges", "method": {"name": "r²SCAN+rVV10, with Bader's analysis of the density", "program": "our DFT code", "known_error": "In our tests on over 100 crystals, our DFT code's and VASP's mean charges of an element differed by 0.01 e in the median, and by about 0.3 e at most, in perchlorates, where our DFT code's match a calculation with all the electrons."}, "notes": ["A Bader charge is not an oxidation state: in a salt it's usually smaller, and in an alloy it also counts how the atoms share the space.", "Our own script averages the atoms' charges, and gives any maximum of the density on a bond between two like atoms of a non-metal or metalloid to those atoms.", "The values leave out spin–orbit coupling.", "The remaining notes are on the crystal's structure and ground state.", "In a crystal of molecules, the gap in r²SCAN+rVV10 was typically 35 to 45% narrower than by G₀W₀ in our tests."], "structure": {"cell": {"a": 4.522, "c": 11.117}, "sites": [["Hg", "2a", 0, 0, 0], ["Hg", "2a", 0, 0, 0.231], ["Br", "2a", 0, 0, 0.4624], ["Cl", "2a", 0, 0, 0.7786]], "relaxed_in": "r²SCAN+rVV10", "starting_structure": "a calculated one from the Open Quantum Materials Database"}, "values": {"mean_charges_e": {"Hg": 0.49, "Br": -0.43, "Cl": -0.55}, "mean_basin_volumes_Å3": {"Hg": 27.0, "Br": 31.5, "Cl": 28.1}}, "ground_state": {"method": "r²SCAN+rVV10", "program": "our DFT code", "energy_above_hull_meV_per_atom": 3, "magnetic_order": "none"}, "run_times": {"this_property": ["Our DFT code, r²SCAN+rVV10 single point with Bader charges (4 atoms, 400 k-points): 26 s on 4 vCPUs (Intel Xeon)."]}}